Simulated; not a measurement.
{"subject": "Diffusion of Y along the coincidence interface of Ru(0001) with Ti-terminated TiN(111)", "series": ["Solutes and the host's own atoms diffusing along the coincidence interface of Ru(0001) with Ti-terminated TiN(111), in which the moving element changes", "Diffusion of Y along interfaces of Ru (hcp), in which the liner or cap changes"], "method": "Plane-wave PAW r²SCAN, at a cutoff of 510 eV, with no spin–orbit coupling, zero-point energy, tunnelling or entropy. The periodic cell has 187 sites and one defect, 10.8 Å from its images. Its size is fixed, as are the atoms at its second interface, 12.9 Å away through the Ru and 9.5 Å on the other side. The perfect crystal's cell has 96 sites, and meshes that are about as dense. A learned potential proposed the defect's forms and the hops between them, some of several atoms at once, from 4.5 Å into the Ru, where heights are negative, to 1.0 Å beyond the interface. The guest wasn't tried on the sites of the TiN or inside that, where it may lie lower. An optimiser of ours then relaxed on r²SCAN's forces the forms that might be lowest, and the forms and saddles of the lowest routes, aiming at 0.03 eV/Å, on 4 k-points and with a Gaussian smearing of 0.25 eV. Those runs had no spin. It passed by those of the host's hops that the potential, corrected by the case's DFT results, put about 0.3 eV or more under their route's top. Hops in which atoms pass from site to site in a ring round the cell were left out. Each relaxed hop was traced from end to end, in steps that move no atom by more than about 1 Å, so a short one may have no points but its ends and its top. No frequencies were calculated. Each energy is a single point on 25 k-points, with a search for lower electronic states, extrapolated from a smearing of 0.15 eV. There the program solves a few k-points and interpolates to the rest, and the search's trials take a coarser mesh. The other methods are such single points on r²SCAN's deciding structures, on 25 k-points, scaled to their own volume of Ru: PBEsol (480 eV, lengths × 0.9954) and RPBE (480 eV, lengths × 1.0116). Lengths, charges and moments are r²SCAN's. A route is a chain of hops that carries Y on without end, at least partly along the named direction, and its migration barrier is its highest point over that defect's lowest form. A guest and its vacancy or extra atom travel together, within about half the cell's width, so routes on which they part are left out. Each activation energy counts from the lowest state in its own cell, so where the interface binds the mover it can have a higher one than the crystal and still carry more. An activation energy adds the cost of forming that defect from the lowest state of Y in the same cell, with the host's atoms taken from or given to the perfect crystal.", "known_errors": "In random cases without a gap, a second search, twice as hard and on another potential, changed the easiest direction's value by 0.03 eV on average (2% of the mean value), and by over 0.1 eV in 4 of 32, and the other direction's by 0.02 eV on average (1% of the mean value), and by over 0.1 eV in 3 of 32. In tests, mostly of metals' grain boundaries, a new search in a cell of about twice the area changed the easiest direction's value by 0.15 eV on average (8% of the mean value), and by over 0.1 eV in 7 of 12, and the other direction's by 0.13 eV on average (6% of the mean value), and by over 0.1 eV in 3 of 11. One ordered boundary or interface at 0 K isn't a real one, which is more disordered and has many routes.", "lab_check": "This sort missed its lab check, of activation energies along wires' interfaces. Differences between liners or caps were off by 0.39 eV, or 128% of their measured size. Real liners and caps are often amorphous, and ours are crystals.", "clean_interface": {"method": "r²SCAN", "surface_cells_of_wire_and_partner": [16, 13], "angle_between_their_shortest_lattice_vectors_deg": 13.9, "wire_strain_percent": 0, "partner_principal_strains_percent": [0.3, 0.3], "wire_thickness_A": 12.9, "partner_thickness_A": 9.5, "wire_atoms_in_a_full_layer": 16, "wire_atoms_added_at_the_interface": 0, "wires_outer_layers": [{"atoms": 16, "spacing_from_the_partners_first_layer_A": 2.24}], "pairs_across_the_interface": {"Ru-N": {"shortest_A": 3.45}, "Ru-Ti": {"shortest_A": 2.41, "within_3.67_A": {"pairs_per_nm2": 53.3, "mean_A": 2.99}}}, "work_of_separation_J_m2": 5.19, "work_of_parting_one_layer_within_the_wire_J_m2": 4.95, "found_by": "learned potentials' searches over translations and the number of the wire's atoms, with the lowest forms relaxed in r²SCAN. The orientation and termination were chosen, and the interface was kept sharp."}, "in_the_perfect_crystal": [{"defect": "Y on a site", "searched": {"PET-MAD": {"starts": 5, "forms": 1}, "r²SCAN": {"forms": 1}}, "forms": [{"form": "A", "Y": {"neighbours_A": {"Ru": [2.75, 2.75, 2.75, 2.75, 2.75, 2.75, 2.79, 2.79, 2.79, 2.79, 2.79, 2.79]}, "next_atom_beyond_those_A": 3.77, "Voronoi_volume_A3": 15.0, "from_the_nearest_Ru_site_A": 0.0, "Bader_charge_e": 1.47}, "over_the_lowest_form_eV": {"r²SCAN": 0.0}}], "lowest_form_over_the_lowest_state_of_Y_here_eV": {"r²SCAN": 0.0, "PBEsol": 0.0, "RPBE": 0.0}}, {"defect": "Y in place of Ru, with one Ru vacancy", "searched": {"PET-MAD": {"starts": 40, "forms": 9, "paths": 31}, "r²SCAN": {"forms": 4, "paths": 3, "further_tops_looked_at": 1}}, "forms": [{"form": "A", "Y": {"neighbours_A": {"Ru": [2.54, 2.54, 2.54, 2.54]}, "next_atom_beyond_those_A": 3.01, "Voronoi_volume_A3": 18.3, "from_the_nearest_Ru_site_A": 1.24, "Bader_charge_e": 1.47}, "emptiest_Ru_site_before_it_was_emptied": {"neighbours_A": {"Ru": [2.64, 2.64, 2.64, 2.64, 2.64, 2.64, 2.7, 2.7, 2.7, 2.7, 2.7, 2.7]}, "next_atom_beyond_those_A": 3.78, "Voronoi_volume_A3": 13.5}, "nearest_atom_to_that_site_now_A": 1.4, "Y_to_that_A": 1.4, "over_the_lowest_form_eV": {"r²SCAN": 0.0}}, {"form": "B", "Y": {"neighbours_A": {"Ru": [2.64, 2.64, 2.67, 2.69, 2.76, 2.76, 2.92, 2.93, 2.96, 2.97, 3.16]}, "next_atom_beyond_those_A": 3.44, "Voronoi_volume_A3": 17.1, "from_the_nearest_Ru_site_A": 0.42, "Bader_charge_e": 1.5}, "emptiest_Ru_site_before_it_was_emptied": {"neighbours_A": {"Ru": [2.64, 2.64, 2.64, 2.64, 2.64, 2.64, 2.7, 2.7, 2.7, 2.7, 2.7, 2.7]}, "next_atom_beyond_those_A": 3.78, "Voronoi_volume_A3": 13.5}, "nearest_atom_to_that_site_now_A": 2.29, "Y_to_that_A": 2.29, "over_the_lowest_form_eV": {"r²SCAN": 0.1}}, {"form": "C", "Y": {"neighbours_A": {"Ru": [2.74, 2.74, 2.75, 2.75, 2.75, 2.75, 2.79, 2.79, 2.79, 2.8, 2.8, 2.8]}, "next_atom_beyond_those_A": 3.75, "Voronoi_volume_A3": 15.1, "from_the_nearest_Ru_site_A": 0.02, "Bader_charge_e": 1.47}, "emptiest_Ru_site_before_it_was_emptied": {"neighbours_A": {"Ru": [2.64, 2.64, 2.64, 2.64, 2.64, 2.64, 2.7, 2.7, 2.7, 2.7, 2.7, 2.7]}, "next_atom_beyond_those_A": 3.78, "Voronoi_volume_A3": 13.5}, "nearest_atom_to_that_site_now_A": 2.61, "Y_to_that_A": 4.67, "over_the_lowest_form_eV": {"r²SCAN": 0.8}}], "lowest_form_over_the_lowest_state_of_Y_here_eV": {"r²SCAN": 1.98, "PBEsol": 2.15, "RPBE": 1.87}, "main_hops": [{"hop": 1, "between_forms": ["B", "B"], "atoms_that_move_A": [["Y", 1.87]], "Y_at_the_top": {"neighbours_A": {"Ru": [2.51, 2.54, 2.54, 2.58, 2.97, 2.97, 2.97, 2.97]}, "next_atom_beyond_those_A": 3.5, "Voronoi_volume_A3": 18.2, "Bader_charge_e": 1.48}, "top_over_its_two_ends_eV": {"r²SCAN": [0.36, 0.36]}, "top_over_the_lowest_form_eV": {"r²SCAN": 0.46}}, {"hop": 2, "between_forms": ["B", "C"], "atoms_that_move_A": [["Ru", 2.59]], "Ru_at_the_top": {"neighbours_A": {"Ru": [2.4, 2.44, 2.45, 2.56, 2.82, 2.82, 2.9, 2.9]}, "next_atom_beyond_those_A": 3.21, "Voronoi_volume_A3": 16.8, "Bader_charge_e": 0.0}, "top_over_its_two_ends_eV": {"r²SCAN": [2.22, 1.53]}, "top_over_the_lowest_form_eV": {"r²SCAN": 2.33}}, {"hop": 3, "between_forms": ["B", "one that isn't listed"], "atoms_that_move_A": [["Ru", 2.56]], "Ru_at_the_top": {"neighbours_A": {"Ru": [2.39, 2.44, 2.44, 2.56, 2.78, 2.78, 2.85, 2.85]}, "next_atom_beyond_those_A": 3.27, "Voronoi_volume_A3": 16.6, "Bader_charge_e": -0.0}, "top_over_the_lowest_form_eV": {"r²SCAN": 2.34}}], "lowest_route_in_any_direction": {"hops_in_a_repeat": 6, "repeat_A": 2.7, "highest_hop": 3, "migration_barrier_eV": {"r²SCAN": 2.34, "PBEsol": 2.44, "RPBE": 2.15}}}, {"defect": "Y as an interstitial, or on a site beside an interstitial Ru atom", "not_calculated": "The learned potential put this defect's forms, and any routes that it found, over 1 eV above another's."}], "at_the_interface": [{"defect": "Y on a site", "searched": {"PET-MAD": {"starts": 28, "forms": 12}, "r²SCAN": {"forms": 6}}, "forms": [{"form": "A", "Y": {"height_A": -3.09, "neighbours_A": {"Ru": [2.67, 2.75, 2.77, 2.78, 2.79, 2.79, 2.8, 2.8, 2.81, 2.83, 2.83, 2.86]}, "next_atom_beyond_those_A": 3.64, "Voronoi_volume_A3": 15.3, "from_the_nearest_Ru_site_A": 0.16, "Bader_charge_e": 1.49}, "over_the_lowest_form_eV": {"r²SCAN": 0.0}}, {"form": "B", "Y": {"height_A": -3.07, "neighbours_A": {"Ru": [2.74, 2.74, 2.74, 2.78, 2.78, 2.78, 2.78, 2.78, 2.79, 2.86, 2.86, 2.86]}, "next_atom_beyond_those_A": 3.68, "Voronoi_volume_A3": 15.3, "from_the_nearest_Ru_site_A": 0.15, "Bader_charge_e": 1.49}, "over_the_lowest_form_eV": {"r²SCAN": 0.08}}], "lowest_form_over_the_lowest_state_of_Y_here_eV": {"r²SCAN": 0.0, "PBEsol": 0.0, "RPBE": 0.0}}, {"defect": "Y in place of Ru, with one Ru vacancy", "searched": {"PET-MAD": {"starts": 292, "forms": 240, "paths": 988}, "r²SCAN": {"forms": 21, "paths": 13, "further_tops_looked_at": 28}}, "forms": [{"form": "A", "Y": {"height_A": -2.65, "neighbours_A": {"Ru": [2.65, 2.67, 2.68, 2.7, 2.83, 2.86, 2.99, 3.05, 3.06, 3.19, 3.2, 3.24, 3.38]}, "next_atom_beyond_those_A": 3.74, "Voronoi_volume_A3": 17.9, "from_the_nearest_Ru_site_A": 0.65, "Bader_charge_e": 1.54}, "emptiest_Ru_site_before_it_was_emptied": {"height_A": -1.21, "neighbours_A": {"Ti": [2.41], "Ru": [2.59, 2.59, 2.63, 2.67, 2.67, 2.68, 2.68, 2.69, 2.75]}, "next_atom_beyond_those_A": 3.48, "Voronoi_volume_A3": 14.1}, "nearest_atom_to_that_site_now_A": 1.99, "Y_to_that_A": 1.99, "over_the_lowest_form_eV": {"r²SCAN": 0.0}}, {"form": "B", "Y": {"height_A": -2.65, "neighbours_A": {"Ru": [2.62, 2.67, 2.67, 2.72, 2.84, 2.84, 3.01, 3.05, 3.06, 3.2, 3.22, 3.28, 3.3]}, "next_atom_beyond_those_A": 3.77, "Voronoi_volume_A3": 18.0, "from_the_nearest_Ru_site_A": 0.73, "Bader_charge_e": 1.54}, "emptiest_Ru_site_before_it_was_emptied": {"height_A": -1.21, "neighbours_A": {"Ti": [2.41], "Ru": [2.59, 2.59, 2.63, 2.67, 2.67, 2.68, 2.68, 2.69, 2.75]}, "next_atom_beyond_those_A": 3.48, "Voronoi_volume_A3": 14.1}, "nearest_atom_to_that_site_now_A": 1.87, "Y_to_that_A": 1.87, "over_the_lowest_form_eV": {"r²SCAN": 0.06}}, {"form": "C", "Y": {"height_A": -3.12, "neighbours_A": {"Ru": [2.67, 2.67, 2.71, 2.72, 2.79, 2.84, 2.95, 2.97, 2.99, 3.03, 3.2, 3.23]}, "next_atom_beyond_those_A": 3.45, "Voronoi_volume_A3": 17.5, "from_the_nearest_Ru_site_A": 0.5, "Bader_charge_e": 1.54}, "emptiest_Ru_site_before_it_was_emptied": {"height_A": -3.26, "neighbours_A": {"Ru": [2.59, 2.61, 2.62, 2.63, 2.64, 2.66, 2.69, 2.69, 2.7, 2.72, 2.72, 2.73]}, "next_atom_beyond_those_A": 3.71, "Voronoi_volume_A3": 13.4}, "nearest_atom_to_that_site_now_A": 2.21, "Y_to_that_A": 2.21, "over_the_lowest_form_eV": {"r²SCAN": 0.74}}, {"form": "D", "Y": {"height_A": -3.07, "neighbours_A": {"Ru": [2.75, 2.76, 2.76, 2.79, 2.79, 2.8, 2.8, 2.8, 2.81, 2.84, 2.85, 2.88]}, "next_atom_beyond_those_A": 3.54, "Voronoi_volume_A3": 15.5, "from_the_nearest_Ru_site_A": 0.19, "Bader_charge_e": 1.5}, "emptiest_Ru_site_before_it_was_emptied": {"height_A": -3.24, "neighbours_A": {"Ru": [2.62, 2.62, 2.62, 2.64, 2.68, 2.69, 2.69, 2.7, 2.7, 2.7, 2.71, 2.72]}, "next_atom_beyond_those_A": 3.74, "Voronoi_volume_A3": 13.5}, "nearest_atom_to_that_site_now_A": 2.46, "Y_to_that_A": 4.59, "over_the_lowest_form_eV": {"r²SCAN": 1.65}}, {"form": "E", "Y": {"height_A": -3.02, "neighbours_A": {"Ru": [2.69, 2.77, 2.8, 2.8, 2.8, 2.81, 2.81, 2.82, 2.82, 2.87, 2.87, 2.9]}, "next_atom_beyond_those_A": 3.55, "Voronoi_volume_A3": 15.7, "from_the_nearest_Ru_site_A": 0.25, "Bader_charge_e": 1.51}, "emptiest_Ru_site_before_it_was_emptied": {"height_A": -1.11, "neighbours_A": {"Ti": [2.54, 2.89], "Ru": [2.63, 2.64, 2.64, 2.64, 2.66, 2.69, 2.73, 2.75, 2.8]}, "next_atom_beyond_those_A": 3.24, "Voronoi_volume_A3": 14.2}, "nearest_atom_to_that_site_now_A": 2.36, "Y_to_that_A": 4.54, "over_the_lowest_form_eV": {"r²SCAN": 1.75}}], "lowest_form_over_the_lowest_state_of_Y_here_eV": {"r²SCAN": 0.82, "PBEsol": 0.91, "RPBE": 0.74}, "main_hops": [{"hop": 1, "between_forms": ["one that isn't listed", "one that isn't listed"], "atoms_that_move_A": [["Ru", 2.75]], "Ru_at_the_top": {"height_A": -0.99, "neighbours_A": {"Ti": [2.37], "Ru": [2.47, 2.48, 2.51]}, "next_atom_beyond_those_A": 2.93, "Voronoi_volume_A3": 16.7, "Bader_charge_e": -0.57}, "top_over_the_lowest_form_eV": {"r²SCAN": 2.69}}, {"hop": 2, "between_forms": ["D", "one that isn't listed"], "atoms_that_move_A": [["Ru", 2.52]], "Ru_at_the_top": {"height_A": -3.13, "neighbours_A": {"Ru": [2.39, 2.46, 2.52, 2.61, 2.69, 2.82, 2.82, 2.93]}, "next_atom_beyond_those_A": 3.21, "Voronoi_volume_A3": 16.7, "Bader_charge_e": -0.01}, "top_over_the_lowest_form_eV": {"r²SCAN": 2.77}}, {"hop": 3, "between_forms": ["C", "E"], "atoms_that_move_A": [["Ru", 2.65], ["Y", 2.23], ["Ru", 0.84]], "Y_at_the_top": {"height_A": -3.15, "neighbours_A": {"Ru": [2.68, 2.69, 2.7, 2.73, 2.74, 2.81, 2.92, 2.92, 2.94, 2.97, 3.02, 3.09]}, "next_atom_beyond_those_A": 3.55, "Voronoi_volume_A3": 16.4, "Bader_charge_e": 1.51}, "top_over_its_two_ends_eV": {"r²SCAN": [2.04, 1.02]}, "top_over_the_lowest_form_eV": {"r²SCAN": 2.77}}, {"hop": 4, "between_forms": ["C", "D"], "atoms_that_move_A": [["Ru", 2.61]], "Ru_at_the_top": {"height_A": -3.25, "neighbours_A": {"Ru": [2.4, 2.45, 2.5, 2.51, 2.59, 2.77, 2.81, 2.99]}, "next_atom_beyond_those_A": 3.09, "Voronoi_volume_A3": 16.2, "Bader_charge_e": -0.03}, "top_over_its_two_ends_eV": {"r²SCAN": [2.05, 1.14]}, "top_over_the_lowest_form_eV": {"r²SCAN": 2.79}}], "lowest_route_along_[2-1-10]": {"hops_in_a_repeat": 32, "repeat_A": {"[2-1-10]": 5.41, "[01-10]": 9.37}, "highest_hop": 4, "migration_barrier_eV": {"r²SCAN": 2.79, "PBEsol": 2.99, "RPBE": 2.63}}, "lowest_route_along_[01-10]": {"hops_in_a_repeat": 32, "repeat_A": {"[2-1-10]": 5.41, "[01-10]": 9.37}, "highest_hop": 4, "migration_barrier_eV": {"r²SCAN": 2.79, "PBEsol": 2.99, "RPBE": 2.63}}}, {"defect": "Y as an interstitial, or on a site beside an interstitial Ru atom", "not_calculated": "The learned potential put this defect's forms, and any routes that it found, over 1 eV above another's."}], "result": {"in the perfect crystal": {"carried_in_r²SCAN_by": "Y in place of Ru, with one Ru vacancy", "activation_energy_eV": {"r²SCAN": 4.32, "PBEsol": 4.6, "RPBE": 4.02}}, "along [2-1-10]": {"carried_in_r²SCAN_by": "Y in place of Ru, with one Ru vacancy", "activation_energy_eV": {"r²SCAN": 3.61, "PBEsol": 3.9, "RPBE": 3.36}}, "along [01-10]": {"carried_in_r²SCAN_by": "Y in place of Ru, with one Ru vacancy", "activation_energy_eV": {"r²SCAN": 3.61, "PBEsol": 3.9, "RPBE": 3.36}}, "segregation_energy_eV_negative_if_bound": {"r²SCAN": -0.55, "PBEsol": -0.51, "RPBE": -0.49}, "easiest_top_over_the_lowest_state_in_the_perfect_crystal_eV": {"r²SCAN": 3.06, "PBEsol": 3.38, "RPBE": 2.88}, "easiest_direction_less_the_perfect_crystal_eV": {"r²SCAN": -0.71, "PBEsol": -0.7, "RPBE": -0.66}, "agreement": "The methods agree on the sign. In r²SCAN, PBEsol and RPBE the activation energy is lower along the interface. They span 0.05 eV, or 7% of the largest.", "with_the_segregation_energy_counted": {"about": "That difference plus the segregation energy is the change in the activation energy of the flux of Y, while it's dilute and in equilibrium with the perfect crystal. A strongly bound one soon fills its sites, and then gains less.", "easiest_direction_less_the_perfect_crystal_eV": {"r²SCAN": -1.26, "PBEsol": -1.21, "RPBE": -1.14}, "agreement": "The methods agree on the sign. In r²SCAN, PBEsol and RPBE that flux has a lower activation energy along the interface. They span 0.12 eV, or 10% of the largest."}, "log10_rates": {"about": "The common logarithm of (kT/h) exp(−E/kT), per second, with that activation energy as E. The prefactor is assumed, and entropies and correlation are left out, so it may be off by a few powers of ten.", "at_100_C": {"easiest direction": {"r²SCAN": -35.9, "PBEsol": -39.8, "RPBE": -32.5, "spread": 7.3}, "perfect crystal": {"r²SCAN": -45.5, "PBEsol": -49.2, "RPBE": -41.4, "spread": 7.8}}, "at_400_C": {"easiest direction": {"r²SCAN": -13.9, "PBEsol": -16.1, "RPBE": -12.0, "spread": 4.1}, "perfect crystal": {"r²SCAN": -19.2, "PBEsol": -21.3, "RPBE": -17.0, "spread": 4.3}}}}, "structures": {"of": "Y in place of Ru, with one Ru vacancy, at the interface, relaxed in r²SCAN", "cell_A": [[10.8172, 0.0, 0.0], [-5.4086, 9.368, 0.0], [5.4086, -3.1227, 22.3658]], "interface_at_z_A": 11.18, "symbols": "N N N N N N N N N N N N N Ti Ti Ti Ti Ti Ti Ti Ti Ti Ti Ti Ti Ti Ru Ru Ru Ru Ru Ru Ru Ru Ru Ru Ru Ru Ru Ru Ru Ru Ti Ti Ti Ti Ti Ti Ti Ti Ti Ti Ti Ti Ti N N N N N N N N N N N N N Ti Ti Ti Ti Ti Ti Ti Ti Ti Ti Ti Ti Ti N N N N N N N N N N N N N Ti Ti Ti Ti Ti Ti Ti Ti Ti Ti Ti Ti Ti Ru Ru Ru Ru Ru Ru Ru Ru Ru Ru Ru Ru Ru Ru Ru Ru Ru Ru Ru Ru Ru Ru Ru Ru Ru Ru Ru Ru Ru Ru Ru Ru Ru Ru Ru Ru Ru Ru Ru Ru Ru Ru Ru Ru Ru Ru Ru Ru Ru Ru Ru Ru Ru Ru Ru Ru Ru Ru Ru Ru Ru Ru Ru Ru Ru Ru Ru Ru Ru Ru Ru Ru Ru Ru Ru Ru Ru Ru Y", "lowest_form_A": [[9.99, 3.34, 18.35], [12.06, 1.21, 18.32], [2.09, 4.08, 18.36], [14.12, -0.96, 18.36], [4.12, 1.94, 18.35], [5.0, 4.84, 18.37], [0.02, 6.22, 18.4], [6.19, -0.24, 18.4], [7.04, 2.65, 18.37], [7.91, 5.51, 18.37], [8.33, -2.35, 18.4], [9.15, 0.51, 18.36], [11.24, -1.65, 18.35], [8.7, 2.21, 19.55], [10.82, 0.04, 19.5], [11.66, 2.86, 19.5], [12.87, -2.19, 19.55], [2.87, 0.72, 19.5], [3.78, 3.61, 19.55], [9.57, 5.0, 19.54], [4.91, -1.5, 19.53], [5.77, 1.47, 19.54], [6.65, 4.33, 19.54], [1.76, 5.74, 19.53], [7.88, -0.61, 19.53], [4.61, 6.52, 19.54], [1.18, 5.91, 21.86], [5.34, -1.08, 21.86], [3.97, 1.2, 21.75], [2.53, 3.52, 21.76], [3.86, 5.81, 21.76], [8.02, -1.2, 21.86], [6.76, 1.18, 21.76], [5.32, 3.51, 21.74], [6.6, 5.89, 21.74], [10.68, -1.15, 21.75], [9.41, 1.17, 21.76], [8.02, 3.59, 21.74], [9.32, 6.0, 21.76], [13.42, -1.06, 21.76], [12.06, 1.21, 21.77], [10.7, 3.58, 21.75], [7.53, 7.24, 12.26], [9.52, 5.08, 12.29], [5.02, -1.41, 12.33], [0.76, 2.98, 12.3], [1.67, 5.82, 12.31], [7.94, -0.76, 12.39], [2.97, 0.82, 12.28], [3.76, 3.67, 12.3], [4.61, 6.47, 12.36], [10.85, -0.04, 12.12], [5.85, 1.48, 12.3], [6.66, 4.35, 12.31], [8.69, 2.16, 12.33], [-1.64, 6.75, 13.48], [0.4, 4.62, 13.48], [1.25, 7.47, 13.52], [2.48, 2.46, 13.43], [3.32, 5.33, 13.5], [9.63, -1.17, 13.48], [4.59, 0.27, 13.47], [5.4, 3.16, 13.48], [6.29, 6.03, 13.48], [12.5, -0.44, 13.4], [7.48, 0.96, 13.53], [8.31, 3.85, 13.48], [10.39, 1.68, 13.4], [7.93, 5.55, 14.68], [9.98, 3.39, 14.67], [0.01, 6.26, 14.68], [12.05, 1.23, 14.61], [2.08, 4.12, 14.67], [2.92, 6.99, 14.71], [3.33, -0.93, 14.65], [4.16, 1.94, 14.67], [5.0, 4.83, 14.7], [11.26, -1.64, 14.65], [6.23, -0.22, 14.7], [7.05, 2.66, 14.69], [9.18, 0.51, 14.66], [9.57, 5.05, 15.93], [11.64, 2.9, 15.9], [1.66, 5.79, 15.94], [2.9, 0.74, 15.89], [3.74, 3.63, 15.91], [4.59, 6.51, 15.93], [4.98, -1.42, 15.93], [5.81, 1.46, 15.93], [6.66, 4.34, 15.92], [12.91, -2.14, 15.91], [7.9, -0.7, 15.94], [8.73, 2.17, 15.91], [10.83, 0.02, 15.89], [8.32, 3.84, 17.16], [10.4, 1.68, 17.15], [0.42, 4.57, 17.17], [12.49, -0.46, 17.15], [2.48, 2.42, 17.15], [3.33, 5.31, 17.17], [9.15, 6.73, 17.16], [4.56, 0.25, 17.17], [5.39, 3.14, 17.16], [6.25, 6.03, 17.16], [6.65, -1.91, 17.2], [7.48, 0.97, 17.16], [9.57, -1.18, 17.17], [10.67, 0.43, 1.59], [9.35, 2.77, 1.56], [8.0, 5.1, 1.52], [6.63, 7.44, 1.56], [2.59, 0.39, 1.58], [1.26, 2.77, 1.58], [-0.09, 5.1, 1.53], [-1.46, 7.42, 1.53], [5.27, 0.4, 1.53], [3.95, 2.75, 1.55], [2.61, 5.12, 1.53], [1.24, 7.44, 1.52], [7.97, 0.42, 1.53], [6.63, 2.75, 1.52], [5.29, 5.12, 1.52], [3.93, 7.48, 1.54], [9.32, -0.37, 3.68], [7.98, 1.97, 3.64], [6.64, 4.31, 3.64], [5.27, 6.65, 3.64], [1.22, -0.38, 3.66], [-0.13, 1.98, 3.66], [-1.48, 4.32, 3.65], [-2.83, 6.64, 3.65], [3.95, -0.4, 3.65], [2.6, 1.97, 3.66], [1.24, 4.33, 3.65], [-0.12, 6.65, 3.65], [6.64, -0.38, 3.65], [5.29, 1.96, 3.65], [3.94, 4.31, 3.65], [2.58, 6.66, 3.64], [7.99, 0.4, 5.82], [6.63, 2.75, 5.81], [5.27, 5.07, 5.8], [3.91, 7.43, 5.82], [10.69, 0.41, 5.77], [9.31, 2.75, 5.8], [7.97, 5.08, 5.81], [6.6, 7.4, 5.8], [2.6, 0.4, 5.75], [1.25, 2.76, 5.76], [-0.14, 5.08, 5.82], [-1.49, 7.41, 5.81], [5.28, 0.39, 5.82], [3.93, 2.73, 5.82], [2.58, 5.09, 5.82], [1.23, 7.43, 5.83], [7.94, 2.01, 7.94], [6.6, 4.29, 7.96], [5.24, 6.55, 7.92], [12.1, -0.42, 7.8], [10.71, 2.04, 7.83], [9.3, 4.3, 7.93], [7.93, 6.63, 7.93], [3.9, -0.41, 7.9], [2.55, 1.91, 7.89], [1.21, 4.27, 7.91], [-0.16, 6.63, 7.94], [6.6, -0.39, 7.95], [5.28, 1.94, 7.92], [3.91, 4.26, 7.94], [2.54, 6.58, 7.95], [7.68, 0.47, 10.35], [6.62, 2.76, 10.1], [5.2, 5.0, 10.1], [3.73, 7.23, 10.35], [9.37, 2.76, 10.06], [7.92, 5.1, 10.09], [6.44, 7.44, 10.06], [2.43, 0.29, 9.97], [1.18, 2.58, 9.98], [-0.12, 5.08, 10.07], [-1.54, 7.38, 10.08], [5.15, 0.3, 10.03], [3.9, 2.61, 10.07], [2.49, 4.9, 10.08], [1.16, 7.43, 10.05], [9.54, -0.25, 8.53]], "top_of_the_easiest_route_A": [[9.99, 3.34, 18.35], [12.06, 1.21, 18.32], [2.09, 4.08, 18.36], [14.12, -0.96, 18.36], [4.12, 1.94, 18.35], [5.0, 4.84, 18.37], [0.02, 6.22, 18.4], [6.19, -0.24, 18.4], [7.04, 2.65, 18.37], [7.91, 5.51, 18.37], [8.33, -2.35, 18.4], [9.15, 0.51, 18.36], [11.24, -1.65, 18.35], [8.7, 2.21, 19.55], [10.82, 0.04, 19.5], [11.66, 2.86, 19.5], [12.87, -2.19, 19.55], [2.87, 0.72, 19.5], [3.78, 3.61, 19.55], [9.57, 5.0, 19.54], [4.91, -1.5, 19.53], [5.77, 1.47, 19.54], [6.65, 4.33, 19.54], [1.76, 5.74, 19.53], [7.88, -0.61, 19.53], [4.61, 6.52, 19.54], [1.18, 5.91, 21.86], [5.34, -1.08, 21.86], [3.97, 1.2, 21.75], [2.53, 3.52, 21.76], [3.86, 5.81, 21.76], [8.02, -1.2, 21.86], [6.76, 1.18, 21.76], [5.32, 3.51, 21.74], [6.6, 5.89, 21.74], [10.68, -1.15, 21.75], [9.41, 1.17, 21.76], [8.02, 3.59, 21.74], [9.32, 6.0, 21.76], [13.42, -1.06, 21.76], [12.06, 1.21, 21.77], [10.7, 3.58, 21.75], [7.51, 7.24, 12.23], [9.5, 5.07, 12.28], [4.98, -1.4, 12.38], [0.73, 2.97, 12.32], [1.62, 5.82, 12.35], [7.84, -0.73, 12.38], [2.97, 0.83, 12.32], [3.72, 3.67, 12.3], [4.57, 6.48, 12.29], [10.79, -0.04, 12.25], [5.83, 1.5, 12.33], [6.62, 4.36, 12.28], [8.67, 2.17, 12.35], [-1.68, 6.75, 13.48], [0.37, 4.61, 13.5], [1.21, 7.46, 13.56], [2.45, 2.47, 13.45], [3.3, 5.33, 13.5], [9.55, -1.19, 13.49], [4.56, 0.28, 13.52], [5.38, 3.18, 13.48], [6.25, 6.04, 13.45], [12.49, -0.44, 13.41], [7.45, 0.97, 13.55], [8.28, 3.86, 13.48], [10.36, 1.67, 13.43], [7.9, 5.55, 14.66], [9.96, 3.38, 14.68], [-0.02, 6.26, 14.7], [12.04, 1.22, 14.63], [2.06, 4.11, 14.68], [2.9, 6.99, 14.71], [3.29, -0.94, 14.66], [4.13, 1.96, 14.69], [4.97, 4.85, 14.68], [11.23, -1.65, 14.65], [6.2, -0.22, 14.72], [7.03, 2.68, 14.7], [9.14, 0.5, 14.69], [9.55, 5.05, 15.93], [11.63, 2.9, 15.9], [1.65, 5.78, 15.94], [2.89, 0.74, 15.9], [3.73, 3.64, 15.92], [4.58, 6.52, 15.92], [4.97, -1.43, 15.95], [5.8, 1.47, 15.94], [6.64, 4.35, 15.92], [12.89, -2.14, 15.91], [7.89, -0.7, 15.95], [8.71, 2.17, 15.92], [10.81, 0.02, 15.9], [8.31, 3.84, 17.16], [10.39, 1.68, 17.16], [0.41, 4.57, 17.17], [12.48, -0.46, 17.15], [2.47, 2.42, 17.16], [3.33, 5.31, 17.17], [9.14, 6.73, 17.16], [4.56, 0.25, 17.18], [5.38, 3.14, 17.16], [6.24, 6.03, 17.15], [6.65, -1.91, 17.21], [7.47, 0.98, 17.17], [9.56, -1.18, 17.17], [10.7, 0.43, 1.59], [9.37, 2.77, 1.55], [8.02, 5.1, 1.54], [6.65, 7.44, 1.56], [2.6, 0.39, 1.58], [1.27, 2.76, 1.58], [-0.08, 5.09, 1.52], [-1.45, 7.41, 1.54], [5.29, 0.39, 1.53], [3.96, 2.75, 1.54], [2.62, 5.11, 1.52], [1.25, 7.45, 1.5], [7.98, 0.42, 1.53], [6.65, 2.76, 1.52], [5.31, 5.12, 1.52], [3.94, 7.46, 1.53], [9.36, -0.38, 3.62], [8.01, 1.99, 3.62], [6.66, 4.32, 3.65], [5.3, 6.65, 3.65], [1.26, -0.38, 3.68], [-0.09, 1.98, 3.67], [-1.44, 4.32, 3.65], [-2.81, 6.65, 3.66], [3.98, -0.4, 3.64], [2.62, 1.97, 3.66], [1.27, 4.31, 3.65], [-0.1, 6.65, 3.63], [6.66, -0.38, 3.66], [5.32, 1.96, 3.63], [3.97, 4.31, 3.65], [2.59, 6.63, 3.59], [8.08, 0.47, 5.69], [6.67, 2.75, 5.81], [5.32, 5.11, 5.82], [3.91, 7.42, 5.69], [10.72, 0.37, 5.8], [9.37, 2.77, 5.78], [8.02, 5.08, 5.81], [6.61, 7.41, 5.84], [2.68, 0.4, 5.77], [1.28, 2.73, 5.78], [-0.08, 5.09, 5.81], [-1.42, 7.43, 5.82], [5.34, 0.39, 5.77], [4.0, 2.73, 5.81], [2.64, 5.06, 5.82], [1.26, 7.37, 5.74], [8.06, 2.12, 7.96], [6.66, 4.31, 7.96], [4.61, 8.11, 7.93], [12.23, -0.34, 7.86], [10.72, 1.97, 7.87], [9.4, 4.32, 7.93], [8.01, 6.62, 7.91], [4.02, -0.4, 7.93], [2.66, 1.93, 7.89], [1.26, 4.24, 7.91], [-0.11, 6.6, 7.94], [5.34, 1.95, 7.93], [4.0, 4.23, 7.97], [2.71, 6.46, 8.01], [8.15, 0.61, 10.4], [6.67, 2.73, 10.07], [5.3, 5.08, 10.12], [3.77, 7.52, 10.22], [10.63, 0.38, 9.84], [9.5, 2.82, 10.07], [8.0, 5.12, 10.09], [6.45, 7.35, 9.9], [2.59, 0.29, 10.0], [1.31, 2.65, 10.0], [-0.01, 5.05, 10.07], [-1.45, 7.38, 10.06], [5.28, 0.3, 10.27], [4.0, 2.57, 10.09], [2.61, 4.94, 10.1], [1.22, 7.27, 10.23], [7.05, -0.4, 8.09]]}, "run_times": ["search for forms and paths on the learned potential PET-MAD, 21 runs (95 to 187 atoms): 2 to 3,681 s each on 8 vCPUs (AMD EPYC, Intel Xeon).", "search for forms and paths on the learned potential PET-MAD, 2 runs (186 to 188 atoms): 5,373 to 8,781 s each on 16 vCPUs (Intel Xeon).", "force constants on the learned potential PET-MAD, from which DFT's optimiser starts, 12 runs (186 to 187 atoms): 76 to 314 s each on 8 vCPUs (AMD EPYC, Intel Xeon).", "r²SCAN relaxations of forms, paths and saddles in the DFT code, 20 runs (186 to 187 atoms): 13 to 136 s each on one H100.", "r²SCAN single point, with a search for lower electronic states, in the DFT code, 11 runs (186 to 187 atoms): 74 to 132 s each on one H100.", "PBEsol stresses of the perfect crystal, for its lattice, in the DFT code (2 atoms): 13 s on 16 vCPUs (AMD EPYC).", "PBEsol single point, with a search for lower electronic states, in the DFT code, 5 runs (186 to 187 atoms): 41 to 50 s each on one H100.", "RPBE stresses of the perfect crystal, for its lattice, in the DFT code (2 atoms): 13 s on 16 vCPUs (AMD EPYC).", "RPBE single point, with a search for lower electronic states, in the DFT code, 5 runs (186 to 187 atoms): 42 to 60 s each on one H100.", "r²SCAN single point, with a search for lower electronic states, in the DFT code (187 atoms): 119 s on one H200.", "PBEsol single point, with a search for lower electronic states, in the DFT code (187 atoms): 71 s on one H200.", "RPBE single point, with a search for lower electronic states, in the DFT code (187 atoms): 74 s on one H200.", "r²SCAN relaxations of forms, paths and saddles in the DFT code, 8 runs (95 to 96 atoms): 290 to 1,494 s each on 8 vCPUs (AMD EPYC 9755).", "r²SCAN single point, with a search for lower electronic states, in the DFT code, 8 runs (95 to 96 atoms): 584 to 1,782 s each on 8 vCPUs (AMD EPYC, AMD EPYC 9755).", "PBEsol single point, with a search for lower electronic states, in the DFT code, 5 runs (95 to 96 atoms): 355 to 871 s each on 8 vCPUs (AMD EPYC, AMD EPYC 9755).", "RPBE single point, with a search for lower electronic states, in the DFT code, 5 runs (95 to 96 atoms): 338 to 752 s each on 8 vCPUs (AMD EPYC, AMD EPYC 9755)."]}